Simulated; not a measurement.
{"series": "Capture at the (+1/0) level of Co on a group-IV site, in several hosts", "what_changes": "the host", "about": "These values are gathered from the members' own records, and the series may have further members that aren't given here. A pair of members is compared in the methods that have both. The methods disagree on it if two put it in opposite orders, each by more than any stated margin, and it's otherwise too close to tell if one is within that margin. Signs are counted likewise. A percentage is null where the mean size is within the margin. Agreement between methods doesn't show that they're right.", "quantities": [{"quantity": "the level above the valence band, in eV", "methods_and_checks": ["DFT, in supercells of 120 to 224 sites, with the screened hybrid HSE06, r²SCAN with 1/ε∞ of exact exchange (DD-r²SCAN), the middle-range hybrid HISS and plain r²SCAN. Each has its own band edges and its own curves, along the line between the two charges' minima. A small v is a vacancy. HSE06's levels passed their lab check, missing 55 measured ones, mostly in Si, Ge and GaN, by 0.13 eV on average (10% of the gap), while HISS's and r²SCAN's failed it. HSE06's differences within a host missed by 0.14 eV, nearly their own mean size, its only three in oxides were about 0.4 eV too shallow, and no gate oxide or silicon nitride was checked."], "members": [{"member": "Co_Ge in germanium", "note": "Its own record has further notes. It's outside the gap in HSE06, DD-r²SCAN, HISS and r²SCAN.", "HSE06": -0.24, "DD-r²SCAN": -0.23, "r²SCAN": -0.27}, {"member": "Co_Si in 3C-SiC", "note": "Its own record has further notes.", "HSE06": 0.97, "DD-r²SCAN": 1.09, "HISS": 0.98, "r²SCAN": 0.92}, {"member": "Co_Si in 4H-SiC", "note": "It lies on the hexagonal site of Si. Its own record has further notes.", "HSE06": 0.83, "DD-r²SCAN": 0.95, "HISS": 0.85, "r²SCAN": 0.79}, {"member": "Co_C in diamond", "HSE06": 1.87, "DD-r²SCAN": 1.99, "HISS": 2.05, "r²SCAN": 1.61}]}, {"quantity": "the mean of the two charges' relaxation energies, in eV", "methods_and_checks": ["DFT, in supercells of 120 to 224 sites, with the screened hybrid HSE06, r²SCAN with 1/ε∞ of exact exchange (DD-r²SCAN), the middle-range hybrid HISS and plain r²SCAN. Each has its own band edges and its own curves, along the line between the two charges' minima. A small v is a vacancy. These missed their lab check: 20 in HSE06, mostly in GaN, were too large by 0.17 eV on average (53% of their mean), as an offset and not a factor, though changes within a host were good to 28%."], "members": [{"member": "Co_Ge in germanium", "note": "Its own record has further notes."}, {"member": "Co_Si in 3C-SiC", "note": "Its own record has further notes.", "HSE06": 0.41, "DD-r²SCAN": 0.42, "HISS": 0.31, "r²SCAN": 0.3}, {"member": "Co_Si in 4H-SiC", "note": "It lies on the hexagonal site of Si. Its own record has further notes.", "HISS": 0.32, "r²SCAN": 0.31}, {"member": "Co_C in diamond", "HSE06": 0.26, "DD-r²SCAN": 0.27, "HISS": 0.28, "r²SCAN": 0.24}]}, {"quantity": "the classical barrier to capturing an electron, in eV, where the level is in the gap and the curves give one under 2.5", "methods_and_checks": ["DFT, in supercells of 120 to 224 sites, with the screened hybrid HSE06, r²SCAN with 1/ε∞ of exact exchange (DD-r²SCAN), the middle-range hybrid HISS and plain r²SCAN. Each has its own band edges and its own curves, along the line between the two charges' minima. A small v is a vacancy. These missed their lab check: half of 16 in HSE06 were 0.12 to 2.3 eV where the measured activation energy is under 0.09, so a high one doesn't show that the real capture is slow."], "members": [{"member": "Co_Ge in germanium", "note": "Its own record has further notes."}, {"member": "Co_Si in 3C-SiC", "note": "Its own record has further notes. HSE06's, DD-r²SCAN's, HISS's and r²SCAN's rest on an extended curve."}, {"member": "Co_Si in 4H-SiC", "note": "It lies on the hexagonal site of Si. Its own record has further notes. HSE06's and r²SCAN's rest on an extended curve."}, {"member": "Co_C in diamond", "note": "HSE06's is over 2.5."}]}, {"quantity": "the classical barrier to capturing a hole, in eV, where the level is in the gap and the curves give one under 2.5", "methods_and_checks": ["DFT, in supercells of 120 to 224 sites, with the screened hybrid HSE06, r²SCAN with 1/ε∞ of exact exchange (DD-r²SCAN), the middle-range hybrid HISS and plain r²SCAN. Each has its own band edges and its own curves, along the line between the two charges' minima. A small v is a vacancy. These missed their lab check: half of 16 in HSE06 were 0.12 to 2.3 eV where the measured activation energy is under 0.09, so a high one doesn't show that the real capture is slow."], "members": [{"member": "Co_Ge in germanium", "note": "Its own record has further notes."}, {"member": "Co_Si in 3C-SiC", "note": "Its own record has further notes."}, {"member": "Co_Si in 4H-SiC", "note": "It lies on the hexagonal site of Si. Its own record has further notes.", "HSE06": 0.08}, {"member": "Co_C in diamond", "note": "HSE06's is over 2.5."}]}]}